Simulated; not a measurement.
{"formula": "CaTa2O6", "space_group": "Pnma", "property": "electronic permittivity and Born charges", "method": {"name": "HSE06 perturbation theory, with the ions held, on the structure from r²SCAN", "program": "dft", "known_error": "In our tests of HSE06 on 19 crystals without moments, the electronic permittivity was typically 2% from the measured one, and at worst 35% too low."}, "notes": ["The indices and the reflectance, at normal incidence, hold well below the gap and above the vibrations, and the polarisability is by Clausius and Mossotti's relation. A single permittivity is a mean over directions, and the single index and the reflectance follow from the mean electronic permittivity. The principal indices are listed lowest first, and the birefringence is their spread.", "Tensors have x along a and y in the plane of a and b, and a Born tensor is that of the atom at its site's listed position, with a row for each direction of the field. An element's sites are numbered in the structure's order.", "The structure's stability wasn't tested in HSE06.", "The values leave out spin–orbit coupling.", "The remaining notes are on the crystal's structure and ground state.", "In a wide-gap oxide of Ti, V, Nb, Ta, Mo or W, the gap in r²SCAN is typically 0 to 15% below the measured edge of absorption, by our tests."], "structure": {"cell": {"a": 11.093, "b": 7.505, "c": 5.363}, "sites": [["Ca", "4c", 0.0419, 0.25, 0.0416], ["Ta", "8d", 0.1411, 0.5056, 0.538], ["O", "4c", 0.1449, 0.25, 0.4479], ["O", "4c", 0.378, 0.25, 0.1631], ["O", "8d", 0.0241, 0.5406, 0.2712], ["O", "8d", 0.2122, 0.061, 0.8704]], "relaxed_in": "r²SCAN", "starting_structure": "a measured one from the Crystallography Open Database"}, "values": {"electronic_permittivity": 4.26, "refractive_index": 2.06, "principal_refractive_indices": [1.97, 2.089, 2.128], "birefringence": 0.157, "reflectance_below_the_gap": 0.121, "electronic_polarisability_Å3_per_formula_unit": 13.9, "electronic_permittivity_tensor": [[4.37, 0, 0], [0, 4.53, 0], [0, 0, 3.88]], "born_charges_e": [{"site": "Ca", "mean": 2.6, "tensor": [[2.32, 0, -0.15], [0, 2.4, 0], [-0.21, 0, 3.08]]}, {"site": "Ta", "mean": 6.82, "tensor": [[7.26, -0.02, 0.96], [-0.2, 7.69, 1.31], [-0.29, -0.36, 5.52]]}, {"site": "O1", "mean": -2.89, "tensor": [[-1.34, 0, -0.24], [0, -5.83, 0], [-0.05, 0, -1.51]]}, {"site": "O2", "mean": -2.86, "tensor": [[-1.54, 0, -0.17], [0, -5.5, 0], [-0.27, 0, -1.54]]}, {"site": "O3", "mean": -2.52, "tensor": [[-3.51, 0.1, -0.67], [0.12, -1.72, 0.13], [-0.31, 0.22, -2.34]]}, {"site": "O4", "mean": -2.73, "tensor": [[-3.47, 0.24, -1.97], [0.26, -1.51, -0.18], [-1.76, -0.16, -3.19]]}]}, "ground_state": {"method": "r²SCAN", "program": "dft", "energy_above_hull_meV_per_atom": 0, "magnetic_order": "none"}, "notes_on_the_results": {"notes": ["The field's k-mesh was a little too coarse. So the response is corrected by two thirds of the change that r²SCAN shows from that mesh to a converged one, since HSE06's electronic permittivity changed by about that share in our tests. Uncorrected, its mean is 4.22."]}, "run_times": {"this_property": ["HSE06 single point (36 atoms, 8 k-points): 1.9 min on 16 vCPUs (AMD EPYC).", "HSE06 DFPT permittivity and Born charges with their ground state (36 atoms, 8 k-points): 18 min on 16 vCPUs (Intel Xeon).", "r²SCAN DFPT permittivity and Born charges with their ground state, 2 runs (36 atoms): 56 s (8 k-points) and 7.5 min (24 k-points, 128-point k-mesh for the field's response in a reduced basis) on 16 vCPUs.", "Together these used 7.6 vCPU-hours."]}}